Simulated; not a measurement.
{"formula": "MnPd2As", "space_group": "Fm-3m", "property": "phonon spectrum", "method": {"name": "harmonic phonons by finite displacements in r²SCAN", "program": "Our DFT code for the forces and phonopy 4.13 for the interpolation, with our own scripts for the force constants and sums", "known_error": "In our tests of r²SCAN, 11 of 136 crystals with a measured structure had an imaginary mode, and in 7 crystals whose lowest mode was at 20i to 73i cm⁻¹, VASP's lay within 9 cm⁻¹ of it."}, "notes": ["The force constants are from frozen waves at 3 distinct wavevectors, on a superlattice that is at least 8 Å across. The softest waves were calculated again with more k-points.", "The electrons are smeared by 0.15 eV, which weakens any anomaly that comes from the Fermi surface.", "The zone's boundary is listed only where a wave doubles the cell.", "The k-points can move a metal's low modes far: in our tests a denser mesh raised one by half in one metal, and made a large imaginary one real in another.", "The dispersion's lines are in the reciprocal axes of the conventional cell, and run from Γ up to the wave that doubles the primitive cell. A point with * is interpolated, which is least sure for the lowest branches, and can make a real mode imaginary. On a superlattice under 10 Å across, a low mode with * can be off by half or more, as one was in our test of HfVGe.", "A negative frequency is an imaginary one.", "The remaining notes are on the crystal's structure and ground state.", "r²SCAN can give a metal moments that are too large, or that the real one lacks, and can choose the wrong order."], "caution": "Some of these results are doubtful; see the notes after them.", "values": {"has_imaginary_modes": true, "most_imaginary_frequency_cm-1": -28, "most_imaginary_at": "X", "highest_frequency_cm-1": 194, "optical_frequencies_at_gamma_cm-1": [93, 93, 93, 102, 102, 102, 180, 180, 180], "frequencies_at_zone_boundary_cm-1": {"X": [-28, -28, 58, 80, 80, 89, 121, 121, 126, 189, 189, 192], "L": [39, 39, 62, 62, 62, 72, 115, 115, 145, 185, 185, 194]}, "dispersion_cm-1": {"(ζ, 0, 0)": {"ζ = 0": [0, 0, 0, 93, 93, 93, 102, 102, 102, 180, 180, 180], "ζ = 1/4*": [30, 30, 44, 80, 80, 89, 107, 108, 108, 179, 182, 182], "ζ = 1/2*": [42, 42, 68, 68, 71, 78, 113, 113, 120, 180, 187, 187], "ζ = 3/4*": [4, 4, 65, 76, 76, 84, 119, 119, 127, 187, 189, 189], "ζ = 1": [-28, -28, 58, 80, 80, 89, 121, 121, 126, 189, 189, 192]}, "(ζ, ζ, 0)": {"ζ = 0": [0, 0, 0, 93, 93, 93, 102, 102, 102, 180, 180, 180], "ζ = 1/4*": [16, 38, 62, 72, 79, 88, 105, 109, 113, 179, 184, 184], "ζ = 1/2*": [12, 40, 52, 71, 81, 82, 110, 117, 136, 184, 189, 190], "ζ = 3/4*": [-20, 45, 62, 68, 69, 79, 117, 124, 136, 188, 190, 191], "ζ = 1": [-28, -28, 58, 80, 80, 89, 121, 121, 126, 189, 189, 192]}, "(ζ, ζ, ζ)": {"ζ = 0": [0, 0, 0, 93, 93, 93, 102, 102, 102, 180, 180, 180], "ζ = 1/8*": [18, 18, 46, 81, 87, 87, 105, 105, 108, 180, 180, 182], "ζ = 1/4*": [30, 30, 57, 77, 77, 84, 110, 110, 118, 182, 182, 188], "ζ = 3/8*": [37, 37, 54, 67, 67, 83, 114, 114, 136, 184, 184, 192], "ζ = 1/2": [39, 39, 62, 62, 62, 72, 115, 115, 145, 185, 185, 194]}}, "density_of_states": {"bin_width_cm-1": 10, "percent_of_modes": [0, 2, 4, 6, 3, 6, 9, 14, 5, 0, 2, 13, 5, 4, 1, 0, 0, 1, 18, 6], "percent_imaginary": 1.3}, "mean_frequency_cm-1": null, "zero_point_energy_meV_per_atom": null, "vibrational_entropy_J_per_K_mol_atoms": null, "isochoric_heat_capacity_J_per_K_mol_atoms": null}, "structure": {"cell": {"a": 6.254}, "sites": [["Mn", "4a", 0, 0, 0], ["Pd", "8c", 0.25, 0.25, 0.25], ["As", "4b", 0.5, 0.5, 0.5]], "relaxed_in": "r²SCAN", "starting_structure": "a calculated one from the Materials Project"}, "ground_state": {"method": "r²SCAN", "program": "our DFT code", "energy_above_hull_meV_per_atom": 105, "magnetic_order": "ferromagnetic"}, "notes_on_the_results": {"notes": ["There are imaginary modes at 1 of the 3 wavevectors that were calculated. The lowest calculated mode is 28i cm⁻¹ at X. It has 73% of its kinetic energy on Pd, 14% on Mn and 13% on As, and moves the atoms mostly across the wavevector. Pd moves furthest. So in r²SCAN the crystal would distort at 0 K, but that functional can invent such a mode in a magnetic metal. In our test it gave a stable ferromagnet (hcp Co) a mode of about 250i cm⁻¹ in two codes, where PBEsol has a real one at 266 cm⁻¹.", "The sums over the modes don't count as values, since they need every mode to be real. With every imaginary mode, which is 1.3% of all, taken as a real one of the same size, the sums over the zone give a mean frequency of 106 cm⁻¹, a zero-point energy of 19.7 meV per atom, and at 298 K an entropy of 46.7 and a heat capacity of 24.3 J/(K·mol of atoms). The lowest gap in the spectrum runs from 93 to 102 cm⁻¹.", "The forces are those of its calculated ferromagnetic order at 0 K."]}, "run_times": {"this_property": ["Our DFT code, r²SCAN single point, 2 runs (4 atoms, spin-polarised): 20 s (14×14×14 k-mesh) and 68 s (20×20×20 k-mesh) on 4 vCPUs (Intel Xeon).", "Our DFT code, r²SCAN single point, 8 runs (spin-polarised): from 75 s (4 atoms, 14×14×14 k-mesh) to 4.7 min (8 atoms, 4,000 k-points) on 16 vCPUs (Intel Xeon), summing to 22 min.", "phonopy, phonon spectrum and thermal properties from given force constants (4 atoms): 2 s on 4 vCPUs (AMD EPYC).", "phonopy, phonon density of states from given force constants (4 atoms): 2 s on 4 vCPUs (AMD EPYC).", "phonopy, phonon dispersion from given force constants (4 atoms): 1 s on 4 vCPUs (AMD EPYC).", "Together these used 6.0 vCPU-hours."]}}